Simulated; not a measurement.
{"formula": "CuAlTeSe", "space_group": "Cc", "property": "point defect", "of": {"defect": "Si on Al's site"}, "method": {"name": "HSE06 supercell at one k-point, with the atoms held where r²SCAN left them after a search in PBEsol, and corrected for its size", "program": "VASP 6.6.1, with our DFT code for the band gap and the permittivities, and pydefect 0.10.1 for the correction"}, "notes": ["Charges from +1 to −3 were calculated, in a supercell of 48 atoms whose images lie 10.8 Å apart. There, at one mean-value k-point, away from Γ, VASP relaxed 21 defect structures with PBEsol, and then, with r²SCAN, the best at each charge that the defect held. A relaxation stops, often at its first step in the second functional, once it is predicted to gain under 4 meV more in the first or 8 meV in the second, and that gain is counted. One that runs out of steps may have up to 50 meV left. The size correction (after Kumagai and Oba) uses a static permittivity of 9.6 to 9.9 by axis.", "Only the nearest neighbours are listed, so longer bonds may be left out.", "The remaining notes are on the crystal's structure and ground state.", "r²SCAN puts Cu's and Ag's filled d levels too high, so such a compound's gap is typically 0.6 to 1.1 eV too narrow, and can close."], "structure": {"cell": {"a": 8.228, "b": 8.225, "c": 7.037, "beta": 124.99}, "sites": [["Cu", "4a", 0, 0.1375, 0], ["Al", "4a", 0.0245, 0.3869, 0.499], ["Te", "4a", 0.1355, 0.1218, 0.7498], ["Se", "4a", 0.1385, 0.3758, 0.2491]], "relaxed_in": "r²SCAN", "starting_structure": "a calculated one from the Open Quantum Materials Database"}, "values": {"host_band_gap_eV": 2.16, "stable_charges": [1, -1], "further_charges_may_be_stable": true, "transition_levels": [{"charges": "+1/-1", "above_valence_band_eV": 1.45, "below_conduction_band_eV": 0.71}]}, "ground_state": {"method": "r²SCAN", "program": "our DFT code", "energy_above_hull_meV_per_atom": 16, "magnetic_order": "none"}, "notes_on_the_results": {"notes": ["VASP then ran HSE06 on four of the defect's structures and on the perfect cell, with the atoms held. Those are the states that were stable in r²SCAN or might become so, and the hybrid hasn't tested any other charge. The valence-band top is the perfect cell's highest level, moved by r²SCAN's step from its k-point to the true top, and the gap of 2.2 eV is HSE06's by our DFT code. These values leave out spin–orbit coupling, which narrows the ground state's gap by 0.05 eV.", "As the Fermi level rises through the gap, the defect's charge goes from +1 to −1. (+1/−1) lies 1.45 eV above the valence-band top and 0.71 eV below the conduction-band bottom. It takes more than one electron at once, but there the charge 0 lies 0.00 eV higher, so near that a negative U isn't shown.", "Counting from the valence-band top, the study from r²SCAN's energies, in the same gap, has (+1/0) at 1.43 eV; (0/−1) at 1.47 eV.", "At a charge of +1, it has 2 Se at 2.37 Å and 2 Te at 2.56 Å, where Al had 2 Se at 2.43 Å and 2 Te at 2.62 Å. At a charge of −1, it has 2 Se at 2.52 Å, 2 Cu at 2.53 to 2.86 Å and 1 Te at 2.71 Å, where Al had 2 Se at 2.43 Å and 2 Te at 2.62 Å (of which 1 Te is now 4.10 Å away), and lies 1.7 Å off the site."], "on_the_method": {"known_error": "Twenty donors' levels were 0.13 eV from measured ones on average, but the eight deeper than 0.1 eV were 0.3 off and the worst 1.2."}}, "run_times": {"this_property": ["Our DFT code, r²SCAN single point (8 atoms, 60 k-points): 10 s on 4 vCPUs (Intel Xeon).", "Our DFT code, HSE06 single point with band energies (8 atoms, 60 k-points, bands at 3 k-points): 89 s on 16 vCPUs (Intel Xeon).", "Our DFT code, r²SCAN single point with band energies (8 atoms, 100 k-points, bands at 4 k-points): 20 s on 4 vCPUs (Intel Xeon).", "Our DFT code, r²SCAN DFPT Γ-point phonons, permittivity and Born charges with their ground state (8 atoms, 75 k-points, 320-point k-mesh for the density and further k-points of its own for the field's response): 83 s on 16 vCPUs (AMD EPYC).", "pydefect, finite-size charge corrections, 31 runs: 2 to 5 s each on 4 vCPUs, summing to 77 s.", "Its runs, timed or not, include those on the perfect crystal, and the semilocal search for the defect's structures."]}}